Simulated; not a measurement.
{"formula": "CdIn2Te4", "space_group": "I-4", "property": "effective masses", "method": {"name": "r²SCAN+rVV10 without spin–orbit coupling or phonons, as the bare bands' conductivity masses, averaged over each edge's carriers at 300 K", "program": "The DFT code and BoltzTraP2 26.3.1", "known_error": "In our tests against HSE06 with spin–orbit coupling, r²SCAN's mean masses were 8% off for the electrons of 12 semiconductors and 13% off for the holes of nine, which were mostly too light."}, "notes": ["A carrier's mass is the harmonic mean over directions.", "The distance to the next band is the least at one k-point, among the states within 0.1 eV of the edge.", "Spin–orbit coupling on its heavy atoms can change the masses markedly.", "Spin–orbit coupling splits a degenerate valence top, and can make the holes' density-of-states mass lighter.", "The remaining notes are on the crystal's structure and ground state.", "The gap in r²SCAN+rVV10 is typically 20 to 30% too narrow, by our tests.", "With spin–orbit coupling a gap in r²SCAN+rVV10 is usually too narrow, so it needn't be nearer the real one than the gap without."], "structure": {"cell": {"a": 6.292, "c": 12.475}, "sites": [["Cd", "2a", 0, 0, 0], ["In", "2b", 0, 0, 0.5], ["In", "2c", 0, 0.5, 0.25], ["Te", "8g", 0.2236, 0.2721, 0.6376]], "relaxed_in": "r²SCAN+rVV10", "starting_structure": "a measured one from the Crystallography Open Database"}, "values": {"electron_mass_mₑ": 0.14, "electron_masses_by_direction_mₑ": {"in the ab plane": 0.13, "along c": 0.19}, "electron_density_of_states_mass_mₑ": 0.14, "effective_density_of_conduction_states_at_300_K_per_cm3": 1.3e+18, "conduction_bottom_at": "Γ", "distance_to_the_next_conduction_band_eV": 0.56, "hole_mass_mₑ": 0.53, "hole_masses_by_direction_mₑ": {"in the ab plane": 0.5, "along c": 0.6}, "hole_density_of_states_mass_mₑ": 1.2, "effective_density_of_valence_states_at_300_K_per_cm3": 3.3e+19, "valence_top_at": "Γ", "distance_to_the_next_valence_band_eV": 0.0}, "measured": ["Measured: electron mass 0.15 m_e (approximate, thermoelectric power).", "Measured: electron mass 0.15 m_e (approximate, nearly independent of composition across the CdIn2Se4-CdIn2Te4 alloys, thermoelectric power)."], "ground_state": {"method": "r²SCAN+rVV10", "program": "dft", "energy_above_hull_meV_per_atom": 0, "magnetic_order": "none"}, "notes_on_the_results": {"notes": ["Two bands meet at the valence top."]}, "run_times": {"this_property": ["r²SCAN+rVV10 single point with band energies (7 atoms, 36 k-points, bands at 34 k-points): 19 s on 4 vCPUs (AMD EPYC).", "r²SCAN+rVV10 single point with band energies, 5 runs (7 atoms, 36 k-points): from 14 s (bands at 267 k-points) to 18 s (bands at 320 k-points) on 16 vCPUs (AMD EPYC), summing to 81 s.", "BoltzTraP2, band interpolation and Boltzmann transport (7 atoms, 5 bands, 705 irreducible k-points): 23 s on 4 vCPUs (AMD EPYC).", "Together these used 24 vCPU-minutes."]}}